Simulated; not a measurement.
{"material": "amorphous Si₈₇N₁₃ at 2.263 g/cm³", "family": "covalent amorphous films", "design": {"base": "Si", "second": "N", "second_percent": 13, "third": null, "third_percent": 0, "fourth": null, "fourth_percent": 0, "packing": 93}, "nominal_atomic_percent": {"N": 13.0, "Si": 87.0}, "method": "One cell of this glass, which learned potentials quenched from the melt and DFT then relaxed. One cell's values scatter about the glass's. Springs hindered gas molecules from forming while it was hot, and where there is Si they also hinder any O from bonding to C or H. The density is an input. So fast a quench leaves far more dangling bonds than a real film has, and the composition may really crystallise or unmix. VASP then calculated the cells in r²SCAN+rVV10 at one k-point, without spin. A cell counts as relaxed if no force is over 0.15 eV/Å. A learned potential proposes how the ions follow a strain or a field, and directions in which it slides are pinned. That can leave one cell's modulus a fifth too high. The moduli are Voigt's averages, an upper bound. Neighbours are counted within 0.4 Å of the sum of their covalent radii but not across four-membered rings, and their means are over the atoms other than hydrogen. The mean bond length averages each kind of bond's median, and leaves out bonds to hydrogen. The formation energy is from the elements' crystals and molecules, whose runs had their own cutoff and k-meshes, with no correction. The electrons' responses are plain r²SCAN's. The spectrum is of independent electrons on a finer mesh, with the empty bands raised by HSE06's shift. The index is at 633 nm, from ε∞ in a finite field, with that spectrum's dispersion. A defect's absorption can pull a cell's index below √ε∞.", "check_against_measurements": {"summary": "Against measurements on deposited films, at their measured densities, this method's mean error, and its root-mean-square error in a change, were: Young's modulus 15% high and 31% (9 cases, and 4 with no value); index 31% high and 76% (10 cases, and 7 with no value); dielectric constant κ 4% low and 23% (13 cases, and 1 with no value). Over amorphous materials of all sorts, they were 1% high and 2% for 50 bond lengths, and 1% high and 13% for 53 coordination numbers. The index did no better than predicting no change. No formation energy or thermal conductivity was compared.", "properties": {"Young's modulus": {"bar": "missed, with an error in a change of 31%, against a bar of 22% and 143% for predicting no change", "least_change_taken_as_resolved": "37%"}, "dielectric constant κ": {"bar": "missed, with an error in a change of 23%, against a bar of 15% and 40% for predicting no change", "least_change_taken_as_resolved": "27%"}, "mean bond length": {"bar": "missed, with an error in a change of 2.7% among films, against a bar of 2% and 22% for predicting no change", "least_change_taken_as_resolved": "4%"}, "mean coordination number": {"bar": "missed, with an error in a change of 13% (15% among films), against a bar of 10% and 69% for predicting no change", "least_change_taken_as_resolved": "17%"}}, "failed": {"refractive index": "an error in a change of 76%, against a bar of 3.5% and 18% for predicting no change"}}, "atoms_in_the_cell": {"N": 12, "Si": 85}, "density_g_per_cm3": 2.263, "youngs_modulus_gpa": 122.008, "mean_coordination": 3.835, "mean_bond_length_angstrom": 2.27, "formation_energy_ev_per_atom": 0.024, "pressure_gpa": -3.672, "static_dielectric_constant": 13.648, "refractive_index": 4.012, "bulk_modulus_gpa": 68.859, "shear_modulus_gpa": 50.639, "electronic_dielectric_constant": 12.352, "hse06_gap_between_levels_at_gamma_ev": 0.979, "failures": [], "structure_from_the_learned_potential": {"cubic_cell_side_angstrom": 12.331, "positions_angstrom": {"N": [[8.334, 2.33, 2.901], [9.757, 9.374, 5.487], [5.286, 9.521, 1.989], [9.544, 7.492, 3.433], [8.229, 0.082, 1.199], [10.752, 1.497, 3.802], [9.969, 12.258, 11.383], [11.634, 7.138, 5.208], [11.563, 9.59, 3.502], [10.878, 11.733, 1.877], [9.103, 9.737, 1.917], [10.412, 1.942, 0.99]], "Si": [[8.48, 1.254, 8.245], [0.898, 10.299, 3.694], [10.149, 11.103, 5.561], [2.557, 2.248, 10.667], [2.612, 6.082, 11.047], [12.041, 11.363, 6.836], [2.681, 0.851, 5.94], [3.144, 0.944, 1.8], [0.47, 1.276, 6.73], [6.047, 0.116, 9.982], [9.093, 6.605, 0.303], [2.595, 5.134, 3.144], [8.3, 0.177, 6.155], [6.191, 7.977, 2.18], [9.377, 4.965, 9.445], [7.045, 3.172, 12.242], [6.361, 10.34, 8.918], [0.031, 1.793, 4.467], [5.324, 0.817, 2.753], [4.052, 7.933, 11.447], [2.449, 7.341, 3.9], [11.251, 5.432, 5.009], [1.299, 9.864, 5.933], [3.274, 10.999, 6.512], [7.429, 7.328, 11.176], [9.055, 4.343, 11.719], [12.106, 4.969, 0.552], [7.014, 10.466, 6.678], [1.059, 6.997, 9.42], [11.285, 6.977, 11.963], [11.446, 10.441, 8.861], [5.664, 6.701, 0.279], [7.577, 6.391, 5.941], [10.986, 6.793, 9.624], [8.618, 8.672, 6.626], [5.987, 6.571, 4.133], [3.696, 0.116, 10.462], [7.331, 1.527, 1.629], [0.634, 4.065, 4.141], [10.673, 8.391, 4.41], [5.164, 10.159, 5.266], [9.075, 4.406, 5.759], [7.91, 2.393, 4.626], [8.106, 9.519, 10.201], [2.135, 6.298, 7.427], [5.551, 2.525, 4.488], [9.849, 3.245, 7.892], [11.154, 4.586, 2.624], [12.199, 3.045, 8.183], [9.231, 5.754, 3.398], [6.191, 1.92, 8.472], [11.549, 12.047, 10.61], [4.478, 2.345, 6.61], [3.241, 2.977, 0.5], [5.867, 5.94, 7.549], [10.843, 9.997, 1.947], [10.998, 3.043, 12.065], [9.903, 0.313, 0.716], [8.498, 11.948, 10.386], [8.556, 8.11, 2.125], [4.947, 4.542, 3.327], [0.989, 7.502, 5.7], [5.305, 4.364, 0.952], [1.151, 9.492, 9.568], [0.043, 8.848, 0.62], [0.066, 1.99, 10.329], [5.879, 10.818, 3.073], [3.826, 9.497, 0.96], [4.497, 9.013, 9.317], [5.987, 3.63, 10.135], [1.908, 8.826, 2.163], [4.396, 7.951, 5.152], [0.866, 10.607, 11.647], [7.129, 5.64, 9.502], [3.676, 4.197, 9.84], [4.157, 7.554, 7.494], [10.218, 12.172, 3.522], [1.738, 0.39, 3.68], [2.937, 11.531, 0.156], [3.866, 4.53, 7.486], [3.03, 10.75, 8.876], [2.057, 4.96, 0.81], [9.802, 8.721, 8.785], [10.049, 2.526, 2.591], [8.241, 11.196, 2.506]]}}, "structure_relaxed_by_dft": {"cubic_cell_side_angstrom": 12.331, "positions_angstrom": {"N": [[8.333, 2.337, 2.882], [9.777, 9.37, 5.5], [5.298, 9.53, 1.982], [9.525, 7.442, 3.489], [8.246, 0.08, 1.202], [10.723, 1.475, 3.794], [9.985, 12.245, 11.396], [11.657, 7.122, 5.209], [11.573, 9.551, 3.488], [10.87, 11.712, 1.893], [9.112, 9.705, 1.943], [10.44, 1.943, 0.991]], "Si": [[8.483, 1.253, 8.247], [0.9, 10.281, 3.697], [10.185, 11.1, 5.57], [2.552, 2.241, 10.664], [2.625, 6.084, 11.04], [12.05, 11.382, 6.868], [2.667, 0.836, 5.942], [3.139, 0.947, 1.807], [0.468, 1.292, 6.743], [6.009, 0.117, 9.96], [9.068, 6.62, 0.309], [2.624, 5.152, 3.15], [8.324, 0.166, 6.158], [6.177, 7.971, 2.19], [9.363, 4.991, 9.423], [7.061, 3.196, 12.214], [6.332, 10.353, 8.905], [0.0, 1.746, 4.468], [5.329, 0.826, 2.722], [4.034, 7.963, 11.445], [2.455, 7.363, 3.897], [11.299, 5.419, 5.001], [1.292, 9.874, 5.946], [3.272, 10.991, 6.52], [7.411, 7.353, 11.179], [9.072, 4.362, 11.698], [12.116, 4.976, 0.562], [6.998, 10.473, 6.671], [1.052, 6.987, 9.4], [11.262, 6.975, 11.966], [11.45, 10.447, 8.881], [5.633, 6.709, 0.284], [7.536, 6.413, 5.963], [10.983, 6.807, 9.604], [8.616, 8.68, 6.635], [5.978, 6.564, 4.133], [3.666, 0.11, 10.46], [7.345, 1.537, 1.606], [0.665, 4.025, 4.125], [10.673, 8.374, 4.421], [5.163, 10.184, 5.253], [9.015, 4.397, 5.743], [7.9, 2.361, 4.607], [8.088, 9.529, 10.182], [2.157, 6.294, 7.421], [5.544, 2.503, 4.486], [9.894, 3.249, 7.907], [11.194, 4.585, 2.658], [12.257, 3.114, 8.173], [9.228, 5.696, 3.424], [6.189, 1.93, 8.454], [11.575, 12.068, 10.613], [4.472, 2.331, 6.612], [3.234, 2.973, 0.503], [5.838, 5.973, 7.554], [10.854, 9.974, 1.933], [10.995, 3.052, 12.057], [9.926, 0.311, 0.728], [8.489, 11.947, 10.453], [8.541, 8.087, 2.162], [4.963, 4.53, 3.331], [1.011, 7.509, 5.709], [5.298, 4.358, 0.948], [1.138, 9.467, 9.562], [0.044, 8.836, 0.602], [0.075, 2.016, 10.317], [5.893, 10.836, 3.068], [3.829, 9.505, 0.964], [4.465, 9.033, 9.311], [5.998, 3.656, 10.112], [1.905, 8.825, 2.136], [4.402, 7.974, 5.142], [0.88, 10.606, 11.642], [7.119, 5.69, 9.481], [3.679, 4.192, 9.839], [4.138, 7.577, 7.486], [10.212, 12.132, 3.541], [1.732, 0.378, 3.688], [2.935, 11.532, 0.169], [3.875, 4.52, 7.479], [2.988, 10.76, 8.875], [2.071, 4.969, 0.82], [9.797, 8.731, 8.779], [10.055, 2.534, 2.588], [8.242, 11.18, 2.508]]}}, "run_times": ["melt and quenches on learned NEPs in LAMMPS, and an anneal on PET-MAD-S 1.6, 6 runs (97 to 104 atoms): 3,022 to 3,766 s each on 4 vCPUs (AMD EPYC).", "r²SCAN+rVV10 relaxation in VASP, 6 runs (97 to 104 atoms): 535 to 856 s each on 16 vCPUs (AMD EPYC, Intel Xeon).", "r²SCAN response to a field in VASP, 3 runs (97 to 104 atoms): 1,299 to 3,756 s each on 16 vCPUs (AMD EPYC, Intel Xeon).", "r²SCAN+rVV10 force constants in VASP, 3 runs (97 to 104 atoms): 657 to 1,116 s each on 16 vCPUs (AMD EPYC).", "r²SCAN+rVV10 elastic constants in VASP, 6 runs (97 to 104 atoms): 1,147 to 2,287 s each on 16 vCPUs (AMD EPYC).", "HSE06 levels in VASP, 4 runs (97 to 104 atoms): 131 to 155 s each on 16 vCPUs (AMD EPYC, Intel Xeon).", "r²SCAN optical spectrum in VASP, 4 runs (97 to 104 atoms): 477 to 1,233 s each on 16 vCPUs (AMD EPYC, Intel Xeon).", "r²SCAN response to a field in VASP, with no result: 103 s on 16 vCPUs (AMD EPYC)."]}